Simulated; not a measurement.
{"formula": "Ba5Ga6F2", "space_group": "P-3c1", "property": "relaxed structure and formation energy", "method": {"name": "r²SCAN", "program": "dft", "known_error": "On alloys and other crystals with few anions or none in our tests, it missed measured formation enthalpies by 0.05 eV per atom and volumes by 1.5% on average. Its competing phases and elements may have used any of our builds. Put on one zero, their energies agreed within 0.13 meV per atom in nine of ten, but about one magnetic run in fifty ended in another state."}, "notes": ["A learned potential took the relaxation's first steps, and DFT finished it. No distortion of lower symmetry was looked for, except any that an order of spins or orbitals brings, so the crystal may be unstable against one.", "The hull is built from a list of measured and predicted phases of these elements, in the same method. Most of those were relaxed by a learned potential and then loosely by DFT, which in a few left the potential's cell as it was.", "A label such as Ba1 counts that element's sites, in the structure's order.", "The formation energy is relative to bcc Ba, α-Ga and F₂ molecules.", "Our list of phases has no other structure of this formula, so none was compared."], "values": {"formation_energy_eV_per_atom": -1.397, "energy_above_hull_meV_per_atom": 0, "cohesive_energy_eV_per_atom": 3.63, "band_gap_eV": 0.75, "gap_is_direct": false, "least_direct_gap_eV": 0.87, "density_g_per_cm3": 4.98, "volume_Å3_per_atom": 29.31, "magnetic_order": "none", "dimensions_of_bonding": 3, "is_polar": false, "nearest_neighbours_Å": {"Ba–F": 2.61, "Ga–Ga": 2.69}, "neighbours": {"Ba1": "1 F at 2.68 Å and 6 Ga at 3.44 Å", "Ba2": "2 F at 2.61 Å (128° apart) and 2 Ga at 3.38 Å", "Ga": "4 Ga at 2.69 Å and 3 Ba (1 at 3.38 and 2 at 3.44 Å)", "F": "4 Ba (3 at 2.61 and 1 at 2.68 Å) [FBa₄ tetrahedron, angles 105 to 114°]"}, "lowest_mixture_of_other_formulas": [{"formula": "Ba5Ga6", "space_group": "P6_3/mcm", "share_of_atoms": 0.423, "formation_energy_eV_per_atom": -0.515, "structure_is_from": "the Materials Project"}, {"formula": "BaGa2", "space_group": "P6/mmm", "share_of_atoms": 0.346, "formation_energy_eV_per_atom": -0.577, "structure_is_from": "the Materials Project"}, {"formula": "BaF2", "space_group": "Fm-3m", "share_of_atoms": 0.231, "formation_energy_eV_per_atom": -4.183, "structure_is_from": "the Materials Project"}], "energy_above_that_mixture_meV_per_atom": -14}, "structure": {"cell": {"a": 7.779, "c": 14.54}, "sites": [["Ba", "4d", "1/3", "2/3", 0.0202], ["Ba", "6f", 0.3524, 0, 0.25], ["Ga", "12g", 0.0213, 0.2091, 0.9243], ["F", "4d", "1/3", "2/3", 0.2046]], "relaxed_in": "r²SCAN", "before_relaxation": {"source": "a guess, made by putting other elements into another crystal's structure, and relaxing or resizing it with learned potentials", "space_group": "P-3c1", "cell": {"a": 7.754, "c": 14.56}, "sites": [["Ba", "4d", "1/3", "2/3", 0.0217], ["Ba", "6f", 0.3482, 0, 0.25], ["Ga", "12g", 0.0253, 0.2108, 0.9246], ["F", "4d", "1/3", "2/3", 0.2054]]}}, "notes_on_the_results": {"notes": ["The relaxed crystal is itself among the listed phases, one built by analogy with a form of Ba₅Ga₆H₂.", "No moments survive from a start with parallel spins.", "The band gap is indirect, from Γ to K. The least direct gap lies at Γ.", "At its size, the gap in r²SCAN is typically 20 to 40% too narrow, by our tests, and can be under half the real one."]}, "run_times": {"relaxation_and_ground_state": ["The learned potential PET-MAD, first guess at the structure, which DFT may not use (26 atoms): 13 s on 4 vCPUs (AMD EPYC).", "r²SCAN single point (26 atoms, 18 k-points, spin-polarised): 38 s on 4 vCPUs (Intel Xeon).", "r²SCAN single point (26 atoms, 75 k-points): 7 s on 16 vCPUs (AMD EPYC).", "r²SCAN relaxation (26 atoms, 36 k-points, 4 steps): 8 s on 16 vCPUs (AMD EPYC).", "r²SCAN single point with band energies, 2 runs (26 atoms, 36 k-points): 10 s (bands at 16 k-points) and 31 s (bands at 47 k-points) on 16 vCPUs.", "Together these used 18 vCPU-minutes."]}}